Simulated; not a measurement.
{"formula": "Ni12Ga3Ge", "space_group": "P4/mmm", "property": "electric field gradients and quadrupole couplings", "method": {"name": "r²SCAN", "program": "our DFT code", "known_error": "In our tests on 74 crystals, none a known magnet or with a U, 83 quadrupole couplings lay typically 10% from the measured ones, but small ones can be far off, and in four salts with nearly degenerate d orbitals Fe's Mössbauer splittings were mostly 1.6 to 3 times too large."}, "notes": ["The gradients are for atoms at rest. Vzz is the tensor's principal value of largest size. A coupling is the size of eQVzz/h, for the isotope's tabulated quadrupole moment Q (Stone, IAEA, INDC(NDS)-0833, 2021). A site's number counts its element's sites in the structure's order.", "The gradients are those of the magnetic state, whose order, uneven filling of the orbitals or slight distortion can give a site a gradient or an asymmetry that the structure's symmetry forbids. Where it makes a site's atoms differ, the largest is given. An NQR line leaves out the hyperfine field of that order, which would split it."], "caution": "Some of these results are doubtful; see the notes after them.", "structure": {"cell": {"a": 3.537, "c": 14.16}, "sites": [["Ni", "1a", 0, 0, 0], ["Ni", "1b", 0, 0, 0.5], ["Ni", "2g", 0, 0, 0.2508], ["Ni", "4i", 0, 0.5, 0.1251], ["Ni", "4i", 0, 0.5, 0.3757], ["Ga", "1c", 0.5, 0.5, 0], ["Ga", "2h", 0.5, 0.5, 0.2495], ["Ge", "1d", 0.5, 0.5, 0.5]], "relaxed_in": "r²SCAN", "starting_structure": "a calculated one from the Alexandria database"}, "values": {"sites": {"Ni1": {"Vzz_1e21_V_per_m2": -1.86, "asymmetry": 0.0, "isotope": "61Ni", "quadrupole_coupling_size_MHz": 7.28, "highest_NQR_line_MHz": 3.64}, "Ni2": {"Vzz_1e21_V_per_m2": -4.1, "asymmetry": 0.0, "isotope": "61Ni", "quadrupole_coupling_size_MHz": 16.0, "highest_NQR_line_MHz": 8.02}, "Ni3": {"Vzz_1e21_V_per_m2": -1.86, "asymmetry": 0.0, "isotope": "61Ni", "quadrupole_coupling_size_MHz": 7.3, "highest_NQR_line_MHz": 3.65}, "Ni4": {"Vzz_1e21_V_per_m2": -1.65, "asymmetry": 0.05, "isotope": "61Ni", "quadrupole_coupling_size_MHz": 6.45, "highest_NQR_line_MHz": 3.22}, "Ni5": {"Vzz_1e21_V_per_m2": -3.1, "asymmetry": 0.1, "isotope": "61Ni", "quadrupole_coupling_size_MHz": 12.1, "highest_NQR_line_MHz": 6.08}, "Ga1": {"Vzz_1e21_V_per_m2": -0.1, "asymmetry": 0.0, "Vzz_axis": "along c", "isotope": "69Ga", "quadrupole_coupling_size_MHz": 0.395, "highest_NQR_line_MHz": 0.197}, "Ga2": {"Vzz_1e21_V_per_m2": 0.01}, "Ge": {"Vzz_1e21_V_per_m2": 0.25, "asymmetry": 0.0, "isotope": "73Ge", "quadrupole_coupling_size_MHz": 1.19, "highest_NQR_line_MHz": 0.199}}}, "ground_state": {"method": "r²SCAN", "program": "our DFT code", "energy_above_hull_meV_per_atom": 1, "magnetic_order": "ferromagnetic"}, "notes_on_the_results": {"notes": ["At Ga1, a coarser mesh of k-points changes the gradient by 31%.", "At Ga2, a coarser mesh of k-points changes the gradient by 120%.", "By Löwdin's projections, Ga1's p orbital along the axis of Vzz holds 0.87 electrons, and the two across it 0.87 each on average; Ga2's p orbital along the axis of Vzz holds 0.88 electrons, and the two across it 0.87 each on average. These counts move charge from anions to cations, so they compare only between sites with like neighbours, and to about 0.03 electron. In our tests an imbalance of under 0.2 electron followed the gradient poorly.", "The gradient at Ni1, Ni2, Ni3, Ni4 and Ni5 is less sure than the known error says. In our repeats of gradients over 0.3 × 10²¹ V/m² that passed our other checks, our DFT code's and VASP's sizes differed by over a quarter at 17 of 48 sites of Ni and 12 of 44 of Ir, against 4% of all others.", "At Ni1, Ni2, Ni3, Ni4, Ni5 and Ge, a coarser mesh of k-points may change the gradient by up to a quarter, or by 0.04 × 10²¹ V/m² where it is small.", "At Ga2 the asymmetry comes out as 0.00, with Vzz along c, and 69Ga's coupling and highest NQR line as 0.061 and 0.03 MHz. Only Vzz is given as a value, and it shows only that the gradient is near zero, since in a metal so small a one may be mostly the k-mesh's noise.", "The remaining notes are on the crystal's structure and ground state.", "DFT often gives a metal weak moments that the real one lacks, so this one's may not be real."]}, "run_times": {"this_property": ["Our DFT code, r²SCAN single point with electric field gradients, 2 runs (16 atoms, spin-polarised): 53 s (1,014 k-points) and 74 s (484 k-points) on 16 vCPUs.", "Our DFT code, r²SCAN single point (16 atoms, 1,176 k-points, spin-polarised): 98 s on 16 vCPUs (AMD EPYC).", "Together these used 60 vCPU-minutes."]}}